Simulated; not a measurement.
{"formula": "ScInS3", "space_group": "Cmc2_1", "property": "point defect", "of": {"defect": "Sc vacancy"}, "method": {"name": "HSE06 supercell at one k-point, with the atoms held where r²SCAN+rVV10 left them after a search in PBEsol, and corrected for its size", "program": "VASP 6.6.1, with our DFT code for the band gap and the permittivities, and pydefect 0.10.1 for the correction", "known_error": "This sort of defect wasn't checked systematically, but donors' levels deeper than 0.1 eV were 0.3 eV from measured ones on average, and anion vacancies' 0.5 eV; it binds localised holes less deeply than our study in r²SCAN, by up to 2 eV in the widest gaps."}, "notes": ["Charges from +3 to −3 were calculated, in a supercell of 50 atoms whose images lie 10.0 Å apart. There, at one mean-value k-point, away from Γ, VASP relaxed 52 defect structures with PBEsol, and then, with r²SCAN+rVV10, the best at each charge that the defect held. A relaxation stops, often at its first step in the second functional, once it is predicted to gain under 4 meV more in the first or 8 meV in the second, and that gain is counted. One that runs out of steps may have up to 50 meV left. The size correction (after Kumagai and Oba) uses a static permittivity of 7.9 to 15.0 by axis.", "Only the nearest neighbours are listed, so longer bonds may be left out.", "The remaining notes are on the crystal's structure and ground state.", "The gap in r²SCAN+rVV10 is typically 20 to 30% too narrow, by our tests."], "caution": "Some of these results are doubtful; see the notes after them.", "structure": {"cell": {"a": 3.87, "b": 19.009, "c": 6.332}, "sites": [["Sc", "4a", 0, 0.1698, 0], ["In", "4a", 0, 0.3897, 0.0615], ["S", "4a", 0, 0.0602, 0.7466], ["S", "4a", 0, 0.2738, 0.2669], ["S", "4a", 0, 0.3924, 0.682]], "relaxed_in": "r²SCAN+rVV10", "starting_structure": "a calculated one from the Alexandria database"}, "values": {"host_band_gap_eV": 2.67, "stable_charges": null, "transition_levels": [{"charges": "+3/+1", "above_valence_band_eV": null, "below_conduction_band_eV": null}, {"charges": "+1/-1", "above_valence_band_eV": null, "below_conduction_band_eV": null}, {"charges": "-1/-3", "above_valence_band_eV": 1.36, "below_conduction_band_eV": 1.31}]}, "ground_state": {"method": "r²SCAN+rVV10", "program": "our DFT code", "energy_above_hull_meV_per_atom": 52, "magnetic_order": "none"}, "notes_on_the_results": {"notes": ["VASP then ran HSE06 on seven of the defect's structures and on the perfect cell, with the atoms held. Those are the states that were stable in r²SCAN or might become so, and the hybrid hasn't tested any other charge. The valence-band top is the perfect cell's highest level, moved by r²SCAN's step from its k-point to the true top, and the gap of 2.7 eV is HSE06's by our DFT code.", "A hybrid can put a charge's structures and spins in another order than r²SCAN+rVV10 does, and tends to favour bonds between anions. So any other one that r²SCAN+rVV10 had relaxed was to be repeated too, if by r²SCAN+rVV10's differences of energy it would come within 0.2 eV of being stable in HSE06, within 0.5 eV at a charge that HSE06 hadn't yet run, or within 0.8 eV where it has more such bonds than r²SCAN+rVV10's choice. That added one run, at a charge of −1, but that changes none of the stable states. Two further states at a charge of +2 were left out, since r²SCAN+rVV10 holds their carriers only loosely. One of them may be stable all the same.", "As the Fermi level rises through the gap, the defect's charge seems to go from +3 to +1, then −1, then −3. (+3/+1) isn't settled: at a charge of +2, its electron might trap itself in so polar a crystal, and no distortion that would trap it was calculated. Whatever that state's energy, the charges +3 and +1 cross 0.20 eV above the valence-band top and 2.48 eV below the conduction-band bottom. The charge of +1 may not be stable at all, since the state at a charge of +2 may lie lower. (−1/−3) lies 1.36 eV above the valence-band top and 1.31 eV below the conduction-band bottom. It takes more than one electron at once (negative U), and there the charge −2 lies 0.35 eV higher.", "At a charge of −3, its 6 nearest S (at first 2.54 to 2.66 Å away) move by up to 0.3 Å outwards. At a charge of −1, one In atom nearby moves 1.5 Å towards the site, and then has 6 S at 2.48 to 2.86 Å, and two S have formed a bond of 2.09 Å. At a charge of +1, one S atom nearby moves 2.3 Å, into the empty site, and then has 2 S at 2.09 to 2.12 Å. At a charge of +3, one S atom nearby moves 2.2 Å towards the site, and then has 2 S at 2.04 Å, while one other S atom moves 1.6 Å, and 4 atoms have between them formed 3 S–S bonds of 2.03 to 2.09 Å.", "With self-interaction taken out, the study in r²SCAN traps a hole 1.27 eV from the valence-band top, at a charge of −2. Methods can differ by half an eV or more on such a carrier, even on one structure.", "At a charge of +3, +1 and −2 at least one starting structure didn't settle, or rearranged the whole cell, and is left out. At a charge of −1 or above, the vacancy's holes can bond the anions around it in many ways. So further starting structures brought those anions together, or moved one towards the empty site. The most promising new structures, if any, were also relaxed in r²SCAN+rVV10, and count where it finds them clearly lower. A still lower one isn't ruled out.", "The study in r²SCAN has these doubts, which the hybrid hasn't tested. With the Fermi level at the valence-band top, In on Sc's site and a distant vacancy of In together cost 1.1 eV less, so there this vacancy may turn into such a pair.", "HSE06 often makes so wide a gap too narrow, by a few tenths of an eV or, in the widest, by over 2 eV, so levels may lie further from one edge or both than is given, and one just inside the true gap may be missed.", "Separate calculations, on this crystal or similar ones, suggest that, at a charge of +3 or +1, the vacancy may have a lower structure than this search found. So the values that this is estimated to change most aren't given, and others may be off by some tenths of an eV. The other values and notes are for the structures that were found, which may persist behind a barrier that wasn't calculated."]}, "run_times": {"this_property": ["Our DFT code, r²SCAN single point, 2 runs (10 atoms): 6 s (36 k-points) and 12 s (200 k-points) on 4 vCPUs (AMD EPYC).", "Our DFT code, r²SCAN single point with band energies, 2 runs (10 atoms, 36 k-points): 6 s (bands at 14 k-points) and 23 s (bands at 62 k-points) on 4 vCPUs (AMD EPYC).", "Our DFT code, HSE06 single point with band energies (10 atoms, 36 k-points, bands at 1 k-point): 43 s on 16 vCPUs (AMD EPYC).", "Our DFT code, r²SCAN single point with band energies (10 atoms, 135 k-points, bands at 4 k-points): 14 s on 4 vCPUs (AMD EPYC).", "Our DFT code, r²SCAN DFPT Γ-point phonons, permittivity and Born charges with their ground state (10 atoms, 60 k-points, further k-points of its own for the field's response): 54 s on 16 vCPUs (AMD EPYC).", "pydefect, finite-size charge corrections, 73 runs: 2 to 7 s each on 4 vCPUs (AMD EPYC), summing to 3.4 min.", "Its runs, timed or not, include those on the perfect crystal, and the semilocal search for the defect's structures."]}}